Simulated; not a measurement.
{"formula": "BaPdTe", "space_group": "I4_1md", "property": "band gap under pressure", "method": {"name": "r²SCAN+rVV10, from cells of slightly less and more volume with the shape and atoms relaxed, at 0 K", "program": "dft", "known_error": "In our tests of r²SCAN on nine mostly stiff crystals without moments, the gap's dE/d ln V was on average 1.0 eV from the measured one and its dE/dP 7 meV per GPa, though a soft crystal's error per GPa can be many times that."}, "notes": ["The slopes leave out spin–orbit coupling, which can change them.", "The remaining notes are on the crystal's structure and ground state.", "Without spin–orbit coupling, a narrow gap in r²SCAN+rVV10 of a compound of Sb, Te, Hg or Tl can be too wide as well as too narrow."], "values": {"gap_slope_with_pressure_meV_per_GPa": null, "gap_slope_with_log_volume_eV": null, "least_direct_gap_slope_with_log_volume_eV": -2.88, "hydrostatic_bulk_modulus_GPa": 58.8}, "structure": {"cell": {"a": 4.625, "c": 16.292}, "sites": [["Ba", "4a", 0, 0, 0], ["Pd", "4a", 0, 0, 0.4178], ["Te", "4a", 0, 0, 0.584]], "relaxed_in": "r²SCAN+rVV10", "starting_structure": "a calculated one from the Alexandria database"}, "ground_state": {"method": "r²SCAN+rVV10", "program": "dft", "energy_above_hull_meV_per_atom": 60, "band_gap_eV": 0.59, "band_gap_with_spin_orbit_eV": 0.59, "magnetic_order": "none"}, "notes_on_the_results": {"notes": ["With 2% less and more volume (steps of 0.02 in ln V), and the shape and atoms relaxed, the pressure changes by +1.23 and −1.12 GPa, which is a bulk modulus of 58.8 GPa. Each 1% of volume changes a by 0.39% and c by 0.22%.", "The r²SCAN+rVV10 gap changes by +45 meV when squeezed and by −56 meV when stretched. Those make no single slope, as the top of the valence bands moves to another k-point when squeezed. The squeezed side alone gives a dE/d ln V of −2.26 eV and the stretched side −2.78, and neither counts as a result.", "The least direct gap changes by +57 meV when squeezed and by −58 meV when stretched, so its dE/d ln V is −2.88 eV and its dE/dP is 48.9 meV per GPa.", "The remaining notes are on the crystal's structure and ground state.", "Another structure of this formula, one from Alexandria in space group P6_3/mmc, lies 11 meV per atom below the crystal."]}, "run_times": {"this_property": ["r²SCAN+rVV10 relaxation in a fixed cell, 5 runs (6 atoms, 243 k-points): from 13 s (1 step) to 28 s (4 steps) on 4 vCPUs (AMD EPYC), summing to 1.8 min.", "r²SCAN+rVV10 single point with band energies, 3 runs (6 atoms, 147 k-points): from 18 s (bands at 30 k-points) to 19 s (bands at 31 k-points) on 4 vCPUs (AMD EPYC), summing to 55 s.", "Together these used 11 vCPU-minutes."]}}